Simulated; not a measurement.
{"material": "amorphous B₆₀Si₂₁Na₁₉ oxide", "family": "silicate glasses and oxynitrides", "design": {"base": "B", "second": "Si", "second_percent": 21, "third": "Na", "third_percent": 19, "fourth": null, "fourth_percent": 0, "nitrogen": 0}, "nominal_atomic_percent": {"B": 24.84, "Na": 7.87, "O": 58.59, "Si": 8.7}, "method": "One cell of this glass, which learned potentials quenched from the melt and DFT then relaxed. One cell's values scatter about the glass's. Springs kept the hot anions from pairing. So fast a quench leaves more disorder than a real glass has, and the composition may really crystallise or unmix. VASP then calculated the cells in r²SCAN+rVV10 at one k-point, without spin. A cell counts as relaxed if no force is over 0.15 eV/Å. A learned potential proposes how the ions follow a strain or a field, and directions in which it slides are pinned. That can leave one cell's modulus a fifth too high. The moduli are Voigt's averages, an upper bound. Neighbours are counted within 1.32 times the cation's usual distance to its three nearest anions, and their means are over the cations. The mean bond length averages each kind of bond's median. The formation energy is from the elements' crystals and molecules, whose runs had their own cutoff and k-meshes, with no correction. The electrons' responses are plain r²SCAN's. The spectrum is of independent electrons on a finer mesh, with the empty bands raised by HSE06's shift. Tauc's line is fitted where α is 30,000 to 200,000 per cm, and no gap is given where it ends well below the cells' lowest transitions. The index is at 633 nm, from ε∞ in a finite field, with that spectrum's dispersion.", "check_against_measurements": {"summary": "Against measurements on dense films and bulk glasses of oxides and oxynitrides, this method's mean error, and its root-mean-square error in a change, were: density 1% low and 5% (45 cases); Young's modulus 18% low and 21% (29 cases); index 1% high and 3% (34 cases); dielectric constant κ 3% low and 37% (76 cases); Tauc gap 13% low and 23% (31 cases, and 1 with no value). Over amorphous materials of all sorts, they were 1% high and 2% for 50 bond lengths, and 1% high and 13% for 53 coordination numbers. No formation energy or thermal conductivity was compared.", "properties": {"density": {"bar": "met", "least_change_taken_as_resolved": "12%"}, "Young's modulus": {"bar": "missed, with an error in a change of 21% (23% among films), against a bar of 11% and 64% for predicting no change", "least_change_taken_as_resolved": "26%"}, "refractive index": {"bar": "missed, with an error in a change of 4.1% among films, against a bar of 3.5% and 19% for predicting no change", "least_change_taken_as_resolved": "7%"}, "dielectric constant κ": {"bar": "missed, with an error in a change of 37% (45% among films), against a bar of 15% and 90% for predicting no change", "least_change_taken_as_resolved": "57%"}, "Tauc gap": {"bar": "missed, with an error in a change of 23%, against a bar of 9% and 39% for predicting no change", "least_change_taken_as_resolved": "26%"}, "mean bond length": {"bar": "missed, with an error in a change of 2.7% among films, against a bar of 2% and 22% for predicting no change", "least_change_taken_as_resolved": "4%"}, "mean coordination number": {"bar": "missed, with an error in a change of 13% (15% among films), against a bar of 10% and 69% for predicting no change", "least_change_taken_as_resolved": "17%"}}}, "atoms_in_the_cell": {"B": 24, "Na": 8, "O": 56, "Si": 8}, "density_g_per_cm3": 2.172, "youngs_modulus_gpa": 38.849, "mean_coordination": 3.8, "mean_bond_length_angstrom": 1.74, "formation_energy_ev_per_atom": -2.613, "bulk_modulus_gpa": 25.352, "shear_modulus_gpa": 15.607, "failures": [], "structure_from_the_learned_potential": {"cubic_cell_side_angstrom": 10.65, "positions_angstrom": {"B": [[0.756, 8.979, 8.62], [1.809, 9.933, 10.646], [5.758, 6.768, 5.595], [9.163, 10.287, 2.293], [7.281, 3.384, 5.518], [10.605, 3.482, 8.693], [5.198, 7.86, 7.768], [4.28, 2.08, 7.641], [0.51, 6.5, 8.151], [1.977, 4.774, 9.152], [3.521, 6.769, 6.378], [7.938, 10.157, 4.424], [7.243, 2.756, 10.637], [3.098, 3.046, 5.646], [3.291, 2.443, 0.79], [4.869, 10.444, 8.092], [9.166, 2.84, 4.004], [9.987, 6.01, 6.035], [5.101, 1.494, 9.864], [0.913, 1.62, 0.562], [8.426, 4.523, 9.574], [8.239, 6.67, 0.174], [9.194, 2.147, 1.52], [9.665, 10.282, 7.608]], "Na": [[4.927, 4.335, 3.929], [4.656, 0.436, 4.778], [8.066, 7.651, 8.008], [7.096, 0.009, 6.816], [1.425, 2.516, 3.531], [9.333, 10.633, 10.223], [5.603, 4.48, 7.936], [6.331, 0.864, 2.21]], "O": [[4.564, 10.264, 2.741], [4.323, 0.762, 7.213], [8.108, 2.943, 1.029], [9.443, 6.717, 0.797], [3.917, 3.634, 1.232], [1.442, 6.015, 8.988], [9.473, 0.468, 6.5], [6.605, 6.734, 4.516], [4.814, 8.454, 0.78], [3.891, 1.518, 0.06], [9.103, 10.154, 3.632], [6.197, 4.067, 5.747], [4.437, 6.417, 5.392], [9.73, 4.243, 9.407], [3.865, 7.316, 7.544], [3.26, 7.91, 2.819], [6.158, 7.216, 6.808], [1.625, 8.968, 9.671], [8.827, 6.69, 5.919], [1.296, 3.618, 8.948], [2.607, 5.986, 1.095], [8.063, 5.853, 9.724], [2.204, 6.492, 6.111], [0.345, 10.12, 8.011], [5.161, 5.842, 0.406], [7.906, 2.621, 6.548], [1.055, 0.43, 10.537], [0.721, 7.344, 2.408], [5.244, 0.134, 9.337], [8.872, 7.327, 3.302], [3.533, 2.424, 4.579], [1.957, 3.892, 5.558], [9.716, 2.588, 2.795], [8.689, 0.706, 1.606], [10.306, 2.114, 0.562], [0.048, 5.635, 4.938], [8.64, 9.791, 8.275], [7.214, 7.468, 0.562], [9.673, 9.217, 1.552], [2.534, 9.687, 1.087], [1.95, 2.305, 1.182], [7.014, 0.425, 4.487], [7.395, 3.617, 9.543], [0.175, 7.818, 8.143], [2.28, 5.563, 3.588], [3.272, 4.705, 9.584], [10.048, 2.583, 5.066], [4.922, 2.452, 8.772], [5.717, 7.539, 9.076], [7.853, 8.964, 5.19], [10.469, 5.679, 7.281], [6.278, 1.817, 0.037], [10.25, 2.561, 7.774], [7.925, 3.35, 4.246], [3.633, 3.04, 6.93], [5.19, 9.286, 7.462]], "Si": [[1.654, 5.378, 5.068], [9.43, 2.078, 6.479], [3.857, 9.162, 1.902], [2.217, 6.748, 2.464], [8.057, 7.449, 4.679], [3.753, 5.054, 0.441], [5.663, 7.364, 0.007], [9.844, 7.663, 2.062]]}}, "structure_relaxed_by_dft": {"cubic_cell_side_angstrom": 10.615, "positions_angstrom": {"B": [[0.775, 8.933, 8.623], [1.808, 9.923, 0.032], [5.723, 6.648, 5.562], [9.143, 10.285, 2.296], [7.271, 3.424, 5.591], [10.57, 3.429, 8.708], [5.167, 7.815, 7.705], [4.279, 2.086, 7.613], [0.517, 6.451, 8.103], [1.996, 4.715, 9.125], [3.475, 6.703, 6.335], [7.895, 10.166, 4.401], [7.208, 2.752, 10.596], [3.129, 3.047, 5.603], [3.307, 2.43, 0.821], [4.85, 10.394, 8.036], [9.125, 2.882, 4.021], [9.926, 5.985, 5.996], [5.082, 1.46, 9.844], [0.92, 1.65, 0.564], [8.382, 4.518, 9.521], [8.205, 6.681, 0.137], [9.158, 2.192, 1.528], [9.633, 10.218, 7.592]], "Na": [[5.089, 4.25, 3.896], [4.667, 0.41, 4.775], [8.024, 7.595, 7.963], [7.074, 0.017, 6.793], [1.431, 2.515, 3.509], [9.293, 0.022, 10.19], [5.523, 4.53, 8.026], [6.313, 0.902, 2.216]], "O": [[4.602, 10.199, 2.752], [4.33, 0.771, 7.162], [8.068, 2.978, 1.023], [9.411, 6.722, 0.757], [3.952, 3.619, 1.24], [1.474, 5.949, 8.903], [9.443, 0.435, 6.478], [6.567, 6.648, 4.468], [4.741, 8.44, 0.729], [3.89, 1.486, 0.098], [9.083, 10.134, 3.637], [6.218, 4.145, 5.864], [4.396, 6.296, 5.366], [9.682, 4.223, 9.368], [3.822, 7.291, 7.485], [3.259, 7.859, 2.8], [6.122, 7.147, 6.761], [1.636, 8.935, 9.686], [8.795, 6.719, 5.875], [1.295, 3.559, 8.993], [2.593, 5.951, 1.062], [8.018, 5.853, 9.656], [2.153, 6.439, 6.065], [0.344, 10.076, 8.018], [5.167, 5.832, 0.412], [7.889, 2.597, 6.571], [1.071, 0.465, 10.495], [0.718, 7.328, 2.386], [5.205, 0.103, 9.294], [8.817, 7.32, 3.255], [3.612, 2.456, 4.534], [1.944, 3.836, 5.51], [9.668, 2.645, 2.804], [8.663, 0.745, 1.622], [10.276, 2.149, 0.569], [0.005, 5.561, 4.902], [8.601, 9.728, 8.259], [7.185, 7.494, 0.522], [9.659, 9.22, 1.545], [2.502, 9.708, 1.154], [1.958, 2.322, 1.206], [7.019, 0.518, 4.487], [7.342, 3.615, 9.503], [0.206, 7.776, 8.121], [2.239, 5.517, 3.545], [3.304, 4.66, 9.546], [10.01, 2.58, 5.072], [4.898, 2.436, 8.764], [5.676, 7.5, 9.018], [7.729, 8.947, 5.113], [10.396, 5.65, 7.248], [6.273, 1.78, 0.034], [10.229, 2.499, 7.788], [7.892, 3.413, 4.295], [3.637, 3.054, 6.903], [5.172, 9.244, 7.39]], "Si": [[1.614, 5.318, 5.019], [9.412, 2.046, 6.482], [3.844, 9.132, 1.906], [2.204, 6.71, 2.435], [7.99, 7.429, 4.628], [3.767, 5.032, 0.439], [5.628, 7.361, 10.6], [9.811, 7.656, 2.032]]}}, "run_times": ["melt and quench on the learned potential PET-MAD-S 1.6 (with VASP's single points, to correct its pressure), 6 runs (96 to 104 atoms): 5,805 to 12,353 s each on 4 vCPUs (AMD EPYC, Intel Xeon).", "r²SCAN+rVV10 relaxation in VASP, 6 runs (96 to 104 atoms): 871 to 3,485 s each on 16 vCPUs (AMD EPYC, Intel Xeon).", "r²SCAN response to a field in VASP, 4 runs (99 to 104 atoms): 1,269 to 1,966 s each on 16 vCPUs (AMD EPYC, Intel Xeon).", "r²SCAN response to a field in VASP (again, by damped steps, as the Born charges had missed their sum rule) (104 atoms): 1,589 s on 16 vCPUs (Intel Xeon).", "r²SCAN+rVV10 force constants in VASP, 4 runs (99 to 104 atoms): 961 to 1,463 s each on 16 vCPUs (AMD EPYC).", "r²SCAN+rVV10 elastic constants in VASP, 6 runs (96 to 104 atoms): 1,366 to 3,454 s each on 16 vCPUs (AMD EPYC, Intel Xeon).", "HSE06 levels in VASP, 4 runs (99 to 104 atoms): 116 to 213 s each on 16 vCPUs (AMD EPYC).", "r²SCAN optical spectrum in VASP, 4 runs (99 to 104 atoms): 530 to 1,034 s each on 16 vCPUs (AMD EPYC, Intel Xeon)."]}